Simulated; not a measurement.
{"material": "amorphous SiO₂/largely crystalline HfO₂ with an oxide layer of 50% Ca and 50% Mg, at 10.9×10¹⁴ cations/cm²", "family": "thinner and thicker dipole layers between amorphous silica and largely crystalline hafnia", "design": {"dopant": "Ca", "codopant": "Mg", "share": 50, "cations": 12}, "added_cations_1e14_per_cm2": {"Ca": 5.44, "Mg": 5.44}, "method": "Learned potentials made this structure. NEP89 quenched the two films, and PET-MAD relaxed them, and then, with every mass set to 25 u, melted the middle of the stack at 5000 K, held it at 3200 K for 4.5 ps, cooled it to 1400 K in 9 ps and then to 100 K, and relaxed it. r²SCAN at 500 eV (PAW, Γ point, dipole correction) then relaxed it for up to 12 steps, towards 0.12 eV/Å. Atoms tagged 0 stayed where the potentials put them, and those tagged 2 moved as one body. The undoped stacks' and crystalline oxides' values were calculated beforehand in the DFT code, with the same PAW files. A threshold shift is the vacuum step of a blank, which is the same stack with a layer of HfO₂, less this stack's. The blank's layer has as many cations as this one. What HSE06 adds to the blank is taken from a blank with eight. No cell was tested for whether bonds still join the silica to the hafnia.", "check_against_measurements": "At this dose the method failed its check. With La, Al and Y, mean shifts from the blank were 0.37 V off, where predicting no shift gives 0.29, though the three came out in the measured order. From the stack with no layer, which wasn't the check's zero, they were 0.20 V off. The measured values were interpolated or scaled from other doses, and the other elements and quantities are unchecked at this one. No measured shift was compared for Ca. Measured with Mg alone, in other stacks: −0.2 V (Ritzenthaler et al., ICICDT 2015) and −0.5 V (Sato et al., VLSI Symposium 2008), both at unknown doses.", "limits": "There is no silicon channel, gate metal or fixed charge, and the layer was put at the interface by hand. The potentials have no explicit long-range electrostatics. PET-MAD's energies favour large dipoles more than r²SCAN's do, so it probably exaggerates differences between layers. The slab's free faces can set its gap. The melt's height is fixed by an assumed volume for each oxide, which the added thickness mostly repeats.", "note": "This is one small glass. Its step scatters from glass to glass by 0.6 to 1.2 V, depending on the layer, so only the mean of many is a prediction. A state's shares are as the DFT code divides it among the atoms, and another division would give other shares.", "zero_of_the_shifts": "The blank only adds HfO₂ to HfO₂, which should shift nothing, yet its vacuum step lies 0.41 ± 0.05 V from that of the stack with no layer, for an unknown cause. So the zero of these shifts is unsure by about that much, and those from the blank were mostly more negative than the measured ones.", "threshold_shift_of_all_cells_V": {"mean": -1.0, "standard_error": 0.08, "cells": 127, "mean_from_the_stack_with_no_layer": -0.579}, "r2SCAN": {"vacuum_step_hafnia_less_silica_eV": -0.983, "slab_gap_eV": 4.149, "highest_filled_state_shares": {"O": 0.95, "Si": 0.02, "Hf": 0.01, "Mg": 0.02, "Ca": 0.0}, "lowest_empty_state_shares": {"O": 0.42, "Si": 0.0, "Hf": 0.56, "Mg": 0.02, "Ca": 0.0}, "threshold_shift_V": -0.085, "largest_force_left_eV_per_angstrom": 0.063, "dopants": {"Ca": {"effective_coordination_number": 4.69, "oxygen_bond_angstrom": 2.317, "share_of_its_oxygens_on_Si": 0.83, "share_of_its_oxygens_on_Hf": 0.41}, "Mg": {"effective_coordination_number": 4.21, "oxygen_bond_angstrom": 2.017, "share_of_its_oxygens_on_Si": 0.73, "share_of_its_oxygens_on_Hf": 0.41}}, "Si_O_Si_bridges": 34, "oxygens_on_one_Si": 28, "O_O_bonds": 0}, "structure_from_the_learned_potentials": {"cell_angstrom": [10.5, 10.5, 29.0], "elements": "O O Si O Si O Si O O O O Si O Si O O Si O O O O O O Si O O O O Si O O O Si Si Si O O Si O O Si O Si O O Si Si O O Si O Si Si O Si Si O O O O O O O O O O O Si O O Si Si Hf O O Hf O Hf Hf O O O O O O Hf O Hf O O O O O Hf Hf O Hf Hf O O Hf Hf O O Hf Hf Hf O O Hf O Hf O O O O O O Hf Hf O O O Hf O Hf O O O O O O O O O O O O Hf O O O Hf Hf O O Mg O O O O Ca O Mg Mg Mg Ca Ca O O O Ca Mg O Ca O Ca Mg", "tags": "111000110001001010101111110011110111101001001100010100001011100110110101222222112212222211212222122111211211212111222212121211211121111121121121111111111111111111111111", "positions_angstrom": [[7.368, 3.874, 10.43], [3.385, 8.055, 17.66], [1.344, 6.113, 10.64], [10.055, 2.446, 8.854], [4.059, 4.326, 5.904], [10.076, 6.903, 7.696], [0.432, 2.673, 15.787], [9.881, 10.311, 14.622], [9.13, 8.247, 5.817], [6.52, 6.773, 7.659], [8.006, 0.011, 5.749], [4.935, 9.399, 10.587], [5.602, 4.932, 5.838], [1.937, 6.441, 5.596], [1.144, 7.515, 9.645], [5.473, 0.71, 6.486], [2.322, 7.799, 16.438], [7.048, 4.171, 7.891], [1.149, 6.698, 16.778], [9.766, 10.467, 7.602], [9.344, 0.666, 10.215], [5.372, 8.237, 9.512], [1.502, 0.919, 10.098], [3.961, 1.656, 9.17], [5.466, 2.325, 8.962], [4.571, 2.317, 13.633], [3.003, 5.303, 5.058], [2.064, 6.485, 7.221], [10.058, 9.02, 13.693], [3.77, 9.596, 13.911], [2.593, 5.495, 9.81], [5.066, 4.809, 9.502], [3.913, 1.186, 6.331], [6.008, 1.773, 14.046], [6.258, 3.706, 9.303], [4.362, 6.42, 12.741], [2.136, 4.256, 12.96], [9.46, 9.825, 6.112], [1.461, 9.179, 16.356], [7.665, 1.368, 7.944], [1.809, 9.397, 5.854], [7.978, 7.542, 9.695], [6.841, 5.403, 6.836], [6.835, 9.361, 7.863], [6.218, 0.076, 14.09], [0.203, 1.775, 10.294], [6.793, 7.977, 8.718], [0.389, 10.054, 5.328], [3.007, 0.001, 5.621], [5.816, 6.467, 13.534], [3.948, 2.685, 5.612], [3.545, 4.466, 9.048], [1.074, 7.456, 8.057], [0.328, 6.162, 5.291], [9.141, 1.09, 8.618], [9.542, 6.713, 6.169], [6.307, 9.592, 11.444], [3.537, 4.511, 7.385], [4.349, 0.303, 9.956], [7.101, 6.506, 12.559], [0.036, 5.253, 10.567], [3.166, 1.264, 7.776], [1.465, 8.93, 7.416], [0.214, 2.578, 11.684], [3.582, 8.837, 11.308], [2.218, 7.992, 5.092], [1.041, 2.386, 14.273], [5.192, 9.43, 14.671], [8.254, 5.712, 6.056], [3.152, 2.997, 9.658], [6.946, 0.243, 6.993], [0.75, 3.439, 12.979], [9.786, 8.743, 23.505], [2.783, 2.246, 21.936], [8.032, 4.65, 23.931], [8.035, 0.836, 22.416], [9.781, 2.248, 21.933], [4.534, 0.836, 22.419], [2.857, 7.395, 19.69], [8.032, 1.309, 20.31], [2.783, 7.494, 21.919], [1.035, 9.888, 23.937], [8.259, 8.96, 20.15], [8.038, 9.892, 23.937], [9.785, 4.966, 22.117], [6.285, 8.745, 23.509], [6.283, 10.22, 22.127], [1.036, 6.081, 22.399], [6.4, 2.276, 15.558], [2.983, 0.634, 18.314], [4.531, 9.891, 23.942], [4.439, 8.781, 19.803], [9.79, 7.494, 21.917], [2.785, 3.499, 23.517], [6.284, 3.502, 23.512], [8.032, 2.206, 23.888], [2.789, 2.011, 19.756], [9.783, 3.5, 23.515], [9.786, 10.22, 22.121], [6.351, 6.508, 18.215], [3.038, 7.883, 13.025], [7.732, 2.902, 16.792], [4.536, 2.204, 23.893], [6.87, 3.714, 18.594], [8.025, 5.48, 18.402], [1.035, 0.835, 22.415], [9.935, 2.398, 19.756], [0.902, 6.301, 20.238], [1.034, 7.445, 23.875], [9.951, 7.83, 19.87], [1.035, 4.644, 23.933], [0.832, 5.149, 18.252], [4.305, 3.293, 19.397], [2.797, 7.242, 14.986], [6.285, 4.967, 22.111], [8.037, 7.452, 23.87], [6.28, 2.247, 21.932], [2.786, 4.964, 22.119], [6.243, 7.683, 19.835], [8.035, 6.085, 22.397], [10.023, 4.36, 13.456], [4.536, 4.648, 23.933], [7.997, 6.371, 20.302], [2.784, 8.742, 23.507], [0.905, 1.024, 20.208], [7.959, 10.357, 18.772], [1.03, 2.201, 23.89], [4.622, 6.317, 20.279], [9.93, 7.68, 14.614], [9.621, 6.77, 18.157], [6.286, 7.497, 21.918], [1.135, 9.167, 13.114], [1.178, 8.73, 19.408], [2.695, 5.691, 18.571], [8.988, 1.636, 18.052], [1.319, 3.298, 19.156], [4.538, 7.451, 23.87], [9.546, 4.242, 19.112], [6.017, 2.315, 19.829], [2.784, 10.219, 22.123], [9.317, 2.432, 15.64], [4.571, 0.957, 20.354], [4.535, 6.083, 22.398], [4.661, 9.984, 18.143], [6.512, 9.07, 18.324], [9.51, 9.606, 17.669], [10.112, 8.031, 16.554], [0.82, 4.107, 16.42], [6.233, 1.053, 18.267], [8.97, 9.161, 12.471], [5.776, 5.005, 14.221], [1.339, 9.444, 10.838], [1.618, 6.823, 12.053], [7.631, 0.211, 12.447], [7.643, 8.043, 11.565], [9.636, 0.545, 16.307], [4.721, 5.055, 18.152], [7.842, 4.239, 12.78], [8.133, 4.774, 16.538], [7.219, 2.057, 12.996], [0.923, 1.357, 16.617], [1.924, 0.251, 14.675], [4.076, 4.189, 13.375], [4.888, 9.807, 16.2], [8.811, 5.313, 9.379], [5.768, 7.916, 14.39], [0.778, 5.857, 14.515], [1.225, 10.255, 18.056]]}, "structure_after_r2SCAN": {"cell_angstrom": [10.5, 10.5, 29.0], "elements": "O O Si O Si O Si O O O O Si O Si O O Si O O O O O O Si O O O O Si O O O Si Si Si O O Si O O Si O Si O O Si Si O O Si O Si Si O Si Si O O O O O O O O O O O Si O O Si Si Hf O O Hf O Hf Hf O O O O O O Hf O Hf O O O O O Hf Hf O Hf Hf O O Hf Hf O O Hf Hf Hf O O Hf O Hf O O O O O O Hf Hf O O O Hf O Hf O O O O O O O O O O O O Hf O O O Hf Hf O O Mg O O O O Ca O Mg Mg Mg Ca Ca O O O Ca Mg O Ca O Ca Mg", "tags": "111000110001001010101111110011110111101001001100010100001011100110110101222222112212222211212222122111211211212111222212121211211121111121121121111111111111111111111111", "positions_angstrom": [[7.357, 3.831, 10.426], [3.196, 7.954, 17.665], [1.332, 6.095, 10.61], [10.055, 2.446, 8.854], [4.059, 4.326, 5.904], [10.076, 6.903, 7.696], [0.212, 2.584, 15.755], [9.735, 10.257, 14.582], [9.13, 8.247, 5.817], [6.52, 6.773, 7.659], [8.006, 0.011, 5.749], [4.868, 9.375, 10.592], [5.602, 4.932, 5.838], [1.937, 6.441, 5.596], [1.137, 7.511, 9.644], [5.473, 0.71, 6.486], [2.153, 7.719, 16.422], [7.048, 4.171, 7.891], [0.993, 6.602, 16.749], [9.766, 10.467, 7.602], [9.402, 0.613, 10.183], [5.367, 8.237, 9.512], [1.538, 0.95, 10.128], [3.941, 1.649, 9.178], [5.452, 2.311, 8.955], [4.381, 2.254, 13.623], [3.003, 5.303, 5.058], [2.064, 6.485, 7.221], [9.944, 8.959, 13.664], [3.624, 9.574, 13.899], [2.621, 5.511, 9.818], [5.078, 4.806, 9.498], [3.913, 1.186, 6.331], [5.816, 1.729, 14.062], [6.251, 3.687, 9.291], [4.232, 6.36, 12.698], [1.998, 4.219, 13.013], [9.46, 9.825, 6.112], [1.288, 9.095, 16.345], [7.665, 1.368, 7.944], [1.809, 9.397, 5.854], [7.966, 7.534, 9.702], [6.841, 5.403, 6.836], [6.835, 9.361, 7.863], [6.064, 0.029, 14.154], [0.206, 1.768, 10.275], [6.793, 7.977, 8.718], [0.389, 10.054, 5.328], [3.007, 0.001, 5.621], [5.679, 6.41, 13.495], [3.948, 2.685, 5.612], [3.557, 4.472, 9.044], [1.074, 7.456, 8.057], [0.328, 6.162, 5.291], [9.141, 1.09, 8.618], [9.542, 6.713, 6.169], [6.2, 9.549, 11.51], [3.537, 4.511, 7.385], [4.33, 0.294, 9.959], [6.976, 6.455, 12.54], [0.055, 5.203, 10.477], [3.166, 1.264, 7.776], [1.465, 8.93, 7.416], [0.133, 2.56, 11.665], [3.498, 8.808, 11.282], [2.218, 7.992, 5.092], [0.846, 2.316, 14.251], [5.024, 9.37, 14.685], [8.254, 5.712, 6.056], [3.156, 3.007, 9.66], [6.946, 0.243, 6.993], [0.614, 3.397, 12.979], [9.585, 8.594, 23.484], [2.582, 2.097, 21.916], [7.831, 4.501, 23.911], [7.834, 0.686, 22.396], [9.58, 2.099, 21.913], [4.333, 0.686, 22.399], [2.651, 7.261, 19.672], [7.833, 1.159, 20.293], [2.582, 7.344, 21.899], [0.834, 9.738, 23.916], [8.089, 8.835, 20.128], [7.837, 9.743, 23.917], [9.584, 4.817, 22.096], [6.084, 8.595, 23.488], [6.082, 10.071, 22.107], [0.835, 5.932, 22.379], [6.15, 2.235, 15.581], [2.78, 0.518, 18.285], [4.33, 9.742, 23.922], [4.229, 8.637, 19.814], [9.589, 7.345, 21.896], [2.584, 3.35, 23.497], [6.083, 3.353, 23.492], [7.831, 2.057, 23.868], [2.591, 1.88, 19.732], [9.582, 3.351, 23.495], [9.585, 10.071, 22.101], [6.16, 6.378, 18.206], [2.941, 7.851, 13.003], [7.527, 2.771, 16.804], [4.335, 2.055, 23.872], [6.688, 3.591, 18.625], [7.834, 5.349, 18.384], [0.834, 0.686, 22.395], [9.741, 2.273, 19.735], [0.708, 6.157, 20.222], [0.833, 7.296, 23.855], [9.75, 7.672, 19.856], [0.834, 4.495, 23.913], [0.646, 5.021, 18.224], [4.116, 3.139, 19.393], [2.656, 7.202, 14.963], [6.084, 4.818, 22.091], [7.836, 7.302, 23.85], [6.079, 2.097, 21.912], [2.585, 4.815, 22.099], [6.038, 7.541, 19.823], [7.834, 5.935, 22.377], [9.878, 4.319, 13.425], [4.335, 4.499, 23.913], [7.809, 6.237, 20.283], [2.583, 8.593, 23.487], [0.709, 0.891, 20.18], [7.772, 10.216, 18.75], [0.829, 2.052, 23.869], [4.424, 6.171, 20.26], [9.816, 7.617, 14.574], [9.438, 6.633, 18.124], [6.085, 7.348, 21.898], [1.016, 9.127, 13.091], [0.97, 8.588, 19.385], [2.502, 5.563, 18.55], [8.808, 1.51, 18.041], [1.126, 3.162, 19.116], [4.337, 7.301, 23.85], [9.364, 4.119, 19.109], [5.83, 2.16, 19.81], [2.583, 10.069, 22.103], [9.097, 2.322, 15.618], [4.379, 0.795, 20.318], [4.334, 5.934, 22.378], [4.456, 9.859, 18.166], [6.3, 8.946, 18.35], [9.301, 9.479, 17.616], [9.94, 7.912, 16.527], [0.587, 4.02, 16.386], [6.058, 0.933, 18.231], [8.852, 9.099, 12.454], [5.642, 4.943, 14.171], [1.235, 9.46, 10.825], [1.52, 6.786, 12.047], [7.491, 0.13, 12.589], [7.527, 7.995, 11.559], [9.452, 0.438, 16.285], [4.531, 4.914, 18.191], [7.692, 4.18, 12.789], [7.931, 4.632, 16.536], [7.044, 2.003, 13.032], [0.727, 1.278, 16.586], [1.767, 0.198, 14.688], [3.938, 4.138, 13.343], [4.705, 9.692, 16.218], [8.783, 5.296, 9.38], [5.596, 7.86, 14.357], [0.662, 5.8, 14.479], [1.022, 10.144, 18.059]]}, "run_times": ["melt and quench of 2 cells with the learned potential PET-MAD, 64 runs (168 atoms): 3,122 to 6,261 s each on 4 vCPUs (AMD EPYC, Intel Xeon).", "r²SCAN relaxation, 127 runs (168 atoms): 114 to 1,164 s each on 16 vCPUs (AMD EPYC, Intel Xeon).", "HSE06 single point, 4 runs (168 atoms): 612 to 856 s each on 16 vCPUs (AMD EPYC, Intel Xeon)."]}